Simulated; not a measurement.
{"formula": "Ca5Al2Sb6", "space_group": "Pbam", "property": "point defect", "of": {"defect": "Sn on Sb's site", "site": ["Sb", "4h", 0.0241, 0.4002, 0.5]}, "method": {"name": "HSE06 supercell at one k-point, with the atoms held where r²SCAN+rVV10 left them after a search in PBEsol, and corrected for its size", "program": "VASP 6.6.1, with our DFT code for the band gap and the permittivities, and pydefect 0.10.1 for the correction"}, "notes": ["Only the nearest neighbours are listed, so longer bonds may be left out."], "caution": "Some of these results are doubtful; see the notes after them.", "values": {"host_band_gap_eV": 0.63, "stable_charges": [0, -1], "transition_levels": [{"charges": "0/-1", "above_valence_band_eV": 0.32, "below_conduction_band_eV": 0.31}]}, "structure": {"cell": {"a": 12.033, "b": 14.018, "c": 4.456}, "sites": [["Ca", "2a", 0, 0, 0], ["Ca", "4g", 0.0922, 0.2477, 0], ["Ca", "4g", 0.1742, 0.513, 0], ["Al", "4h", 0.169, 0.7117, 0.5], ["Sb", "4g", 0.1612, 0.8212, 0], ["Sb", "4h", 0.0241, 0.4002, 0.5], ["Sb", "4h", 0.1562, 0.0939, 0.5]], "relaxed_in": "r²SCAN+rVV10", "starting_structure": "a calculated one from the Materials Project"}, "ground_state": {"method": "r²SCAN+rVV10", "program": "our DFT code", "energy_above_hull_meV_per_atom": 0, "magnetic_order": "none"}, "notes_on_the_results": {"notes": ["Charges from +1 to −1 were calculated, in a supercell of 78 atoms whose images lie 12.0 Å apart. There, at one mean-value k-point, away from Γ, VASP relaxed ten defect structures with PBEsol, and then, with r²SCAN+rVV10, the best at each charge that the defect held. A relaxation stops, often at its first step in the second functional, once it is predicted to gain under 4 meV more in the first or 8 meV in the second, and that gain is counted. One that runs out of steps may have up to 50 meV left. The size correction (after Kumagai and Oba) uses a static permittivity of 15.3 to 18.9 by axis, from our DFT code's perturbation theory with r²SCAN. That functional gives this crystal a direct gap of only 0.39 eV, so the permittivity is a rough one, from a coarse k-mesh that avoids the points of high symmetry. Of three sites it is on the one that is lowest at a charge of −1, by 0.48 and 0.67 eV in PBEsol. Its other charges were started only there, and on another site its levels may differ.", "VASP then ran HSE06 on three of the defect's structures and on the perfect cell, with the atoms held. Those are the states that were stable in r²SCAN or might become so, and the hybrid hasn't tested any other charge. The valence-band top is the perfect cell's highest level, moved by r²SCAN's step from its k-point to the true top, and the gap of 0.6 eV is HSE06's by our DFT code. These values leave out spin–orbit coupling, which narrows the ground state's gap by 0.06 eV.", "As the Fermi level rises through the gap, the defect's charge goes from 0 to −1. (0/−1) lies 0.32 eV above the valence-band top and 0.31 eV below the conduction-band bottom. No positive state was found to be stable in the gap (though the crossing (+1/0) lies only 0.03 eV inside the valence band).", "Counting from the valence-band top, the study from r²SCAN+rVV10's energies, in the same gap, has (0/−1) at 0.28 eV.", "At a charge of −1, it has 1 Al at 2.77 Å, 1 Sb at 2.87 Å and 4 Ca at 3.15 to 3.23 Å, where Sb had 1 Al at 2.80 Å, 1 Sb at 2.86 Å and 4 Ca at 3.20 to 3.28 Å. At a charge of 0, with one unpaired electron and 36% of the atoms' spin on one Sn, it has 1 Al at 2.78 Å, 1 Sb at 2.83 Å and 4 Ca at 3.19 to 3.28 Å, where Sb had 1 Al at 2.80 Å, 1 Sb at 2.86 Å and 4 Ca at 3.20 to 3.28 Å.", "The remaining notes are on the crystal's structure and ground state.", "The ground state's band edges weren't searched for again with spin–orbit coupling, so its gap with that may be too wide.", "In r²SCAN+rVV10, a gap as narrow as this crystal's is often half the real one, or less."], "on_the_method": {"known_error": "Only two deep acceptors' levels were checked, which were 0.06 and 0.13 eV deeper than measured."}}, "run_times": {"this_property": ["Our DFT code, r²SCAN single point, 2 runs (26 atoms): 22 s (12 k-points) and 56 s (81 k-points) on 4 vCPUs (Intel Xeon).", "Our DFT code, r²SCAN single point with band energies (26 atoms, 40 k-points, bands at 71 k-points): 4 s on one H100 GPU.", "Our DFT code, r²SCAN single point with band energies, 2 runs (26 atoms, 40 k-points): 28 s (bands at 12 k-points) and 73 s (bands at 7 k-points) on 4 vCPUs.", "Our DFT code, HSE06 single point with band energies (26 atoms, 12 k-points, bands at 2 k-points): 4.8 min on 32 vCPUs (Intel Xeon).", "Our DFT code, r²SCAN single point with band energies (26 atoms, 32 k-points, bands at 4 k-points): 11 s on 16 vCPUs (Intel Xeon).", "Our DFT code, r²SCAN DFPT permittivity and Born charges with their ground state (26 atoms, 12 k-points): 5.2 min on 16 vCPUs (AMD EPYC).", "Our DFT code, r²SCAN DFPT Γ-point phonons with their ground state (26 atoms, 12 k-points): 36 min on 16 vCPUs (Intel Xeon).", "pydefect, finite-size charge corrections, 12 runs: 2 to 3 s each on 4 vCPUs, summing to 25 s.", "Its runs, timed or not, include those on the perfect crystal, and the semilocal search for the defect's structures."]}}